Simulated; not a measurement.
{"material": "amorphous Zr₀.₆Si₀.₄O₁.₇₁N₀.₁₉ on GaN", "family": "amorphous insulators on GaN and silicon carbide", "design": {"channel": "GaN", "host": "Zr", "guest": "Si", "share": 0.4, "nitrogen": 0.1}, "what": "one periodic stack of amorphous Zr₀.₆Si₀.₄O₁.₇₁N₀.₁₉ and GaN(0001), with two interfaces", "formula": "Ga120Zr24H18N128O77Si16", "method": "Quenched from the melt with the learned potential PET-MAD, and partly relaxed in r²SCAN with the channel's inner planes held. The barriers use this stack's line-up, HSE06 edges for the channel, and dielectric-dependent PBE0 edges for the vibrating glass. The channel is two mirrored halves, whose backs are capped with hydrogen and face each other across a gap.", "check_against_measurements": {"summary": "Barriers for holes were compared with 18 photoemission values from three groups, mostly of simple oxides on GaN. A change of insulator within one group's values was 0.63 eV off, against 1.03 eV for predicting no change, but among the metal oxides alone it was hardly better than predicting no change. Barriers for electrons failed the same check (1.6 eV off, no better than no change), and oxynitrides, the interface's own dipole and the other properties are unchecked.", "properties": {"barrier for holes": {"bar": "missed, with an error in a change of 0.63 eV, where 0.5 was allowed and predicting no change gives 1.03", "least_change_taken_as_resolved": "0.65 eV"}}, "failed": {"barrier for electrons": "an error in a change of 1.63 eV, against a bar of 0.50 and 1.60 for predicting no change"}}, "known_limit": "Against 12 measured cases on GaN and SiC, ten of this method's conduction edges were within about 0.8 eV, as often high as low. MgO's was about 3 eV too low, and that of an oxide of Al and Ti 1.5 eV too high. So a change in the barrier for electrons between insulators was no better than predicting none.", "caveats": ["By our own rule, a cell is partly crystallised if its cations' strongest Bragg peak is over half a perfect crystal's. Glassy ones have 0.15 to 0.4 of it, and some lie between.", "The hybrid's gaps of these glasses can miss those of real films by about 2 eV either way. Silica's is 9.9 eV against a measured 8.9 (Afanas'ev and Stesmans, 2000), and MgO's barriers on GaN are 2.3 eV for holes and 0.1 for electrons, against a measured 1.2 and 2.8 (Supardan and colleagues, 2019)."], "against_photoemission": "This very pair wasn't compared. In the check's ZrO₂ on GaN, the insulator's conduction edge over the channel's valence edge is 0.32 eV below one group's measured value, and the barrier for holes is 0.75 eV above one group's measured value. Nitrogen moves the valence edge, and this design may miss by another amount.", "quench_ps": 13.8, "partly_crystallised": false, "strongest_bragg_peak_of_the_cations": 0.196, "barriers_ev": {"electrons": 1.52, "holes": 1.368}, "r2scan_gap_at_one_k_point_ev": 2.197, "largest_force_left_ev_angstrom": 0.104, "structure_from_learned_potential": {"lattice_angstrom": [[9.567, 5.524, 0.0], [-9.567, 5.524, 0.0], [0.0, 0.0, 46.355]], "sites_fractional": [["Ga", 0.0011, 0.4981, 0.6046], ["Ga", 0.1551, 0.8268, 0.6036], ["Ga", 0.9985, 0.9971, 0.6054], ["Ga", 0.1689, 0.3384, 0.6074], ["Ga", 0.3324, 0.6694, 0.6055], ["Ga", 0.3284, 0.1678, 0.6052], ["Ga", 0.5006, 0.4993, 0.6051], ["Ga", 0.6661, 0.8324, 0.6038], ["Ga", 0.4929, 0.0026, 0.6058], ["Ga", 0.6714, 0.3309, 0.604], ["Ga", 0.8271, 0.6591, 0.6032], ["Ga", 0.8302, 0.1577, 0.6078], ["N", 0.1653, 0.6654, 0.5907], ["N", 0.3232, 0.9978, 0.5914], ["N", 0.1614, 0.1685, 0.5915], ["N", 0.3369, 0.5036, 0.5916], ["N", 0.4998, 0.8379, 0.5921], ["N", 0.503, 0.332, 0.5921], ["N", 0.6633, 0.6627, 0.5903], ["N", 0.8335, 0.9977, 0.5912], ["N", 0.6664, 0.1618, 0.592], ["N", 0.8336, 0.497, 0.5898], ["N", 0.9912, 0.8278, 0.5904], ["N", 0.9952, 0.3271, 0.5929], ["Ga", 0.1665, 0.6663, 0.549], ["Ga", 0.3322, 0.0001, 0.5493], ["Ga", 0.1656, 0.1673, 0.5497], ["Ga", 0.3337, 0.5003, 0.5496], ["Ga", 0.4998, 0.8341, 0.5497], ["Ga", 0.5006, 0.3334, 0.5495], ["Ga", 0.666, 0.6658, 0.5487], ["Ga", 0.8339, 0.0004, 0.5494], ["Ga", 0.6673, 0.1656, 0.5497], ["Ga", 0.8337, 0.4996, 0.5486], ["Ga", 0.9988, 0.833, 0.5487], ["Ga", 0.9991, 0.3317, 0.5503], ["N", 0.0, 0.5, 0.5354], ["N", 0.1667, 0.8333, 0.5354], ["N", 0.0, 0.0, 0.5354], ["N", 0.1667, 0.3333, 0.5354], ["N", 0.3333, 0.6667, 0.5354], ["N", 0.3333, 0.1667, 0.5354], ["N", 0.5, 0.5, 0.5354], ["N", 0.6667, 0.8333, 0.5354], ["N", 0.5, 0.0, 0.5354], ["N", 0.6667, 0.3333, 0.5354], ["N", 0.8333, 0.6667, 0.5354], ["N", 0.8333, 0.1667, 0.5354], ["Ga", 0.0, 0.5, 0.4932], ["Ga", 0.1667, 0.8333, 0.4932], ["Ga", 0.0, 0.0, 0.4932], ["Ga", 0.1667, 0.3333, 0.4932], ["Ga", 0.3333, 0.6667, 0.4932], ["Ga", 0.3333, 0.1667, 0.4932], ["Ga", 0.5, 0.5, 0.4932], ["Ga", 0.6667, 0.8333, 0.4932], ["Ga", 0.5, 0.0, 0.4932], ["Ga", 0.6667, 0.3333, 0.4932], ["Ga", 0.8333, 0.6667, 0.4932], ["Ga", 0.8333, 0.1667, 0.4932], ["N", 0.1667, 0.6667, 0.4794], ["N", 0.3333, 1.0, 0.4794], ["N", 0.1667, 0.1667, 0.4794], ["N", 0.3333, 0.5, 0.4794], ["N", 0.5, 0.8333, 0.4794], ["N", 0.5, 0.3333, 0.4794], ["N", 0.6667, 0.6667, 0.4794], ["N", 0.8333, 1.0, 0.4794], ["N", 0.6667, 0.1667, 0.4794], ["N", 0.8333, 0.5, 0.4794], ["N", 0.0, 0.8333, 0.4794], ["N", 1.0, 0.3333, 0.4794], ["Ga", 0.1667, 0.6667, 0.4372], ["Ga", 0.3333, 1.0, 0.4372], ["Ga", 0.1667, 0.1667, 0.4372], ["Ga", 0.3333, 0.5, 0.4372], ["Ga", 0.5, 0.8333, 0.4372], ["Ga", 0.5, 0.3333, 0.4372], ["Ga", 0.6667, 0.6667, 0.4372], ["Ga", 0.8333, 1.0, 0.4372], ["Ga", 0.6667, 0.1667, 0.4372], ["Ga", 0.8333, 0.5, 0.4372], ["Ga", 0.0, 0.8333, 0.4372], ["Ga", 1.0, 0.3333, 0.4372], ["N", 0.0, 0.5, 0.4234], ["N", 0.1667, 0.8333, 0.4234], ["N", 0.0, 0.0, 0.4234], ["N", 0.1667, 0.3333, 0.4234], ["N", 0.3333, 0.6667, 0.4234], ["N", 0.3333, 0.1667, 0.4234], ["N", 0.5, 0.5, 0.4234], ["N", 0.6667, 0.8333, 0.4234], ["N", 0.5, 0.0, 0.4234], ["N", 0.6667, 0.3333, 0.4234], ["N", 0.8333, 0.6667, 0.4234], ["N", 0.8333, 0.1667, 0.4234], ["Ga", 0.0, 0.5, 0.3812], ["Ga", 0.1667, 0.8333, 0.3812], ["Ga", 0.0, 0.0, 0.3812], ["Ga", 0.1667, 0.3333, 0.3812], ["Ga", 0.3333, 0.6667, 0.3812], ["Ga", 0.3333, 0.1667, 0.3812], ["Ga", 0.5, 0.5, 0.3812], ["Ga", 0.6667, 0.8333, 0.3812], ["Ga", 0.5, 0.0, 0.3812], ["Ga", 0.6667, 0.3333, 0.3812], ["Ga", 0.8333, 0.6667, 0.3812], ["Ga", 0.8333, 0.1667, 0.3812], ["N", 0.1667, 0.6667, 0.3674], ["N", 0.3333, 1.0, 0.3674], ["N", 0.1667, 0.1667, 0.3674], ["N", 0.3333, 0.5, 0.3674], ["N", 0.5, 0.8333, 0.3674], ["N", 0.5, 0.3333, 0.3674], ["N", 0.6667, 0.6667, 0.3674], ["N", 0.8333, 1.0, 0.3674], ["N", 0.6667, 0.1667, 0.3674], ["N", 0.8333, 0.5, 0.3674], ["N", 0.0, 0.8333, 0.3674], ["N", 1.0, 0.3333, 0.3674], ["H", 0.3333, 1.0, 0.3454], ["H", 0.1667, 0.1667, 0.3454], ["H", 0.3333, 0.5, 0.3454], ["H", 0.5, 0.8333, 0.3454], ["H", 0.6667, 0.6667, 0.3454], ["H", 0.6667, 0.1667, 0.3454], ["H", 0.8333, 0.5, 0.3454], ["H", 0.0, 0.8333, 0.3454], ["H", 1.0, 0.3333, 0.3454], ["Ga", 0.0013, 0.499, 0.999], ["Ga", 0.1673, 0.8313, 0.9984], ["Ga", 0.9958, 0.9954, 0.9999], ["Ga", 0.1685, 0.3279, 0.9989], ["Ga", 0.3353, 0.6647, 0.0005], ["Ga", 0.3319, 0.1622, 0.0004], ["Ga", 0.5014, 0.4982, 0.0029], ["Ga", 0.663, 0.8305, 0.0017], ["Ga", 0.5044, 0.0028, 0.0027], ["Ga", 0.6661, 0.333, 0.9999], ["Ga", 0.8327, 0.666, 0.9983], ["Ga", 0.8345, 0.1686, 0.0022], ["N", 0.168, 0.6648, 0.013], ["N", 0.3324, 0.9953, 0.0137], ["N", 0.163, 0.1612, 0.0141], ["N", 0.3309, 0.4968, 0.0143], ["N", 0.4984, 0.8315, 0.0147], ["N", 0.4987, 0.3282, 0.0143], ["N", 0.6702, 0.6675, 0.0144], ["N", 0.8309, 0.9985, 0.0136], ["N", 0.6705, 0.1708, 0.016], ["N", 0.8345, 0.5009, 0.0126], ["N", 1.0, 0.8313, 0.013], ["N", 0.0043, 0.3345, 0.0135], ["Ga", 0.1669, 0.6666, 0.0554], ["Ga", 0.3325, 0.999, 0.0559], ["Ga", 0.1661, 0.1663, 0.0559], ["Ga", 0.3322, 0.4993, 0.0561], ["Ga", 0.4995, 0.8328, 0.0566], ["Ga", 0.4999, 0.3318, 0.0562], ["Ga", 0.6681, 0.6669, 0.0563], ["Ga", 0.8335, 1.0, 0.0561], ["Ga", 0.6674, 0.1678, 0.057], ["Ga", 0.8336, 0.5003, 0.0553], ["Ga", 0.0001, 0.8329, 0.0553], ["Ga", 0.0015, 0.3343, 0.0557], ["N", 0.0, 0.5, 0.0698], ["N", 0.1667, 0.8333, 0.0698], ["N", 0.0, 0.0, 0.0698], ["N", 0.1667, 0.3333, 0.0698], ["N", 0.3333, 0.6667, 0.0698], ["N", 0.3333, 0.1667, 0.0698], ["N", 0.5, 0.5, 0.0698], ["N", 0.6667, 0.8333, 0.0698], ["N", 0.5, 0.0, 0.0698], ["N", 0.6667, 0.3333, 0.0698], ["N", 0.8333, 0.6667, 0.0698], ["N", 0.8333, 0.1667, 0.0698], ["Ga", 0.0, 0.5, 0.1121], ["Ga", 0.1667, 0.8333, 0.1121], ["Ga", 0.0, 0.0, 0.1121], ["Ga", 0.1667, 0.3333, 0.1121], ["Ga", 0.3333, 0.6667, 0.1121], ["Ga", 0.3333, 0.1667, 0.1121], ["Ga", 0.5, 0.5, 0.1121], ["Ga", 0.6667, 0.8333, 0.1121], ["Ga", 0.5, 0.0, 0.1121], ["Ga", 0.6667, 0.3333, 0.1121], ["Ga", 0.8333, 0.6667, 0.1121], ["Ga", 0.8333, 0.1667, 0.1121], ["N", 0.1667, 0.6667, 0.1259], ["N", 0.3333, 1.0, 0.1259], ["N", 0.1667, 0.1667, 0.1259], ["N", 0.3333, 0.5, 0.1259], ["N", 0.5, 0.8333, 0.1259], ["N", 0.5, 0.3333, 0.1259], ["N", 0.6667, 0.6667, 0.1259], ["N", 0.8333, 1.0, 0.1259], ["N", 0.6667, 0.1667, 0.1259], ["N", 0.8333, 0.5, 0.1259], ["N", 0.0, 0.8333, 0.1259], ["N", 1.0, 0.3333, 0.1259], ["Ga", 0.1667, 0.6667, 0.1681], ["Ga", 0.3333, 1.0, 0.1681], ["Ga", 0.1667, 0.1667, 0.1681], ["Ga", 0.3333, 0.5, 0.1681], ["Ga", 0.5, 0.8333, 0.1681], ["Ga", 0.5, 0.3333, 0.1681], ["Ga", 0.6667, 0.6667, 0.1681], ["Ga", 0.8333, 1.0, 0.1681], ["Ga", 0.6667, 0.1667, 0.1681], ["Ga", 0.8333, 0.5, 0.1681], ["Ga", 0.0, 0.8333, 0.1681], ["Ga", 1.0, 0.3333, 0.1681], ["N", 0.0, 0.5, 0.1819], ["N", 0.1667, 0.8333, 0.1819], ["N", 0.0, 0.0, 0.1819], ["N", 0.1667, 0.3333, 0.1819], ["N", 0.3333, 0.6667, 0.1819], ["N", 0.3333, 0.1667, 0.1819], ["N", 0.5, 0.5, 0.1819], ["N", 0.6667, 0.8333, 0.1819], ["N", 0.5, 0.0, 0.1819], ["N", 0.6667, 0.3333, 0.1819], ["N", 0.8333, 0.6667, 0.1819], ["N", 0.8333, 0.1667, 0.1819], ["Ga", 0.0, 0.5, 0.2241], ["Ga", 0.1667, 0.8333, 0.2241], ["Ga", 0.0, 0.0, 0.2241], ["Ga", 0.1667, 0.3333, 0.2241], ["Ga", 0.3333, 0.6667, 0.2241], ["Ga", 0.3333, 0.1667, 0.2241], ["Ga", 0.5, 0.5, 0.2241], ["Ga", 0.6667, 0.8333, 0.2241], ["Ga", 0.5, 0.0, 0.2241], ["Ga", 0.6667, 0.3333, 0.2241], ["Ga", 0.8333, 0.6667, 0.2241], ["Ga", 0.8333, 0.1667, 0.2241], ["N", 0.1667, 0.6667, 0.2379], ["N", 0.3333, 1.0, 0.2379], ["N", 0.1667, 0.1667, 0.2379], ["N", 0.3333, 0.5, 0.2379], ["N", 0.5, 0.8333, 0.2379], ["N", 0.5, 0.3333, 0.2379], ["N", 0.6667, 0.6667, 0.2379], ["N", 0.8333, 1.0, 0.2379], ["N", 0.6667, 0.1667, 0.2379], ["N", 0.8333, 0.5, 0.2379], ["N", 0.0, 0.8333, 0.2379], ["N", 1.0, 0.3333, 0.2379], ["H", 0.3333, 1.0, 0.2599], ["H", 0.1667, 0.1667, 0.2599], ["H", 0.3333, 0.5, 0.2599], ["H", 0.5, 0.8333, 0.2599], ["H", 0.6667, 0.6667, 0.2599], ["H", 0.6667, 0.1667, 0.2599], ["H", 0.8333, 0.5, 0.2599], ["H", 0.0, 0.8333, 0.2599], ["H", 1.0, 0.3333, 0.2599], ["O", 0.2197, 0.6787, 0.6943], ["Zr", 0.5505, 0.4848, 0.7494], ["O", 0.4714, 0.261, 0.8157], ["N", 0.6804, 0.1612, 0.9141], ["O", 0.3326, 0.4125, 0.748], ["Zr", 0.7266, 0.3389, 0.8895], ["O", 0.2191, 0.0986, 0.8958], ["Si", 0.6522, 0.0014, 0.9049], ["N", 0.981, 0.5779, 0.7471], ["O", 0.1407, 0.7957, 0.9592], ["Zr", 0.2702, 0.5391, 0.676], ["O", 0.8312, 0.196, 0.9617], ["O", 0.0028, 0.4976, 0.9581], ["N", 0.1151, 0.4012, 0.7059], ["Si", 0.465, 0.1479, 0.8389], ["Si", 0.6204, 0.209, 0.7486], ["Zr", 0.1493, 0.1167, 0.9376], ["N", 0.168, 0.3094, 0.9574], ["O", 0.631, 0.8114, 0.8259], ["Si", 0.4321, 0.909, 0.7561], ["O", 0.201, 0.4944, 0.915], ["N", 0.293, 0.9056, 0.7404], ["O", 0.335, 0.3745, 0.6882], ["Zr", 0.1473, 0.5511, 0.8795], ["O", 0.6255, 0.9493, 0.8708], ["O", 0.7221, 0.3374, 0.6439], ["Si", 0.5062, 0.7671, 0.9411], ["Zr", 0.6802, 0.6823, 0.6708], ["Zr", 0.8072, 0.8224, 0.9303], ["O", 0.529, 0.5488, 0.8513], ["Zr", 0.8724, 0.6577, 0.724], ["O", 0.4999, 0.4956, 0.9643], ["O", 0.5172, 0.2929, 0.6789], ["O", 0.8823, 0.2531, 0.8073], ["Si", 0.192, 0.9589, 0.725], ["O", 0.0062, 0.976, 0.6444], ["O", 0.5533, 0.0654, 0.7685], ["O", 0.2027, 0.1031, 0.7376], ["O", 0.4967, 0.9362, 0.6863], ["O", 0.314, 0.2253, 0.6414], ["O", 0.5724, 0.3239, 0.7566], ["O", 0.5114, 0.4975, 0.6473], ["O", 0.7927, 0.2955, 0.7514], ["O", 0.5651, 0.155, 0.7171], ["O", 0.7936, 0.6043, 0.6432], ["O", 0.2514, 0.3888, 0.8031], ["Zr", 0.0502, 0.025, 0.7733], ["Zr", 0.3596, 0.4651, 0.937], ["Si", 0.3678, 0.2378, 0.8857], ["O", 0.5175, 0.6619, 0.9167], ["O", 0.8857, 0.1156, 0.8499], ["O", 0.5377, 0.5455, 0.7912], ["Zr", 0.7329, 0.7184, 0.8013], ["O", 0.1182, 0.8155, 0.6437], ["Si", 0.9214, 0.2777, 0.8412], ["O", 0.0409, 0.9376, 0.854], ["O", 0.2888, 0.2825, 0.8598], ["O", 0.9851, 0.1123, 0.6918], ["O", 0.6774, 0.7977, 0.6417], ["O", 0.3255, 0.7068, 0.644], ["O", 0.9701, 0.9823, 0.959], ["O", 0.5196, 0.8499, 0.7372], ["Si", 0.1514, 0.9815, 0.827], ["Zr", 0.9015, 0.722, 0.8728], ["O", 0.9798, 0.8329, 0.9132], ["O", 0.3984, 0.3425, 0.9123], ["Zr", 0.9455, 0.4381, 0.7828], ["O", 0.7522, 0.7638, 0.886], ["O", 0.8281, 0.6784, 0.8316], ["O", 0.3459, 0.7988, 0.7821], ["O", 0.0811, 0.2173, 0.7596], ["Si", 0.8362, 0.0881, 0.6803], ["O", 0.805, 0.3122, 0.8534], ["Zr", 0.5449, 0.7134, 0.8699], ["O", 0.5592, 0.08, 0.8295], ["Zr", 0.9409, 0.409, 0.7158], ["O", 0.6567, 0.583, 0.7128], ["N", 0.1828, 0.9489, 0.6892], ["O", 0.5537, 0.0276, 0.9649], ["Zr", 0.0806, 0.1455, 0.8676], ["N", 0.5055, 0.2306, 0.8722], ["O", 0.7954, 0.5409, 0.8967], ["Si", 0.8437, 0.4948, 0.6567], ["O", 0.7765, 0.9772, 0.9162], ["O", 0.1883, 0.4117, 0.6434], ["O", 0.2929, 0.1279, 0.962], ["O", 0.1073, 0.8852, 0.798], ["O", 0.0361, 0.8532, 0.7431], ["Zr", 0.6882, 0.0103, 0.8294], ["O", 0.0431, 0.6048, 0.8057], ["Zr", 0.1443, 0.7491, 0.7722], ["Zr", 0.6002, 0.1686, 0.675], ["O", 0.122, 0.4629, 0.767], ["O", 0.3681, 0.6684, 0.96], ["O", 0.0445, 0.1919, 0.9058], ["O", 0.8382, 0.6754, 0.9575], ["O", 0.3455, 0.6596, 0.8669], ["O", 0.4974, 0.6898, 0.6909], ["O", 0.0725, 0.6809, 0.8887], ["O", 0.8004, 0.0996, 0.6466], ["Zr", 0.9988, 0.6662, 0.9342], ["O", 0.4639, 0.0429, 0.6433], ["O", 0.8545, 0.9171, 0.7855], ["O", 0.0777, 0.3696, 0.8534], ["O", 0.8046, 0.2085, 0.6938], ["N", 0.8537, 0.5035, 0.6929], ["O", 0.1378, 0.1112, 0.8134], ["Zr", 0.4151, 0.403, 0.823], ["O", 0.7248, 0.9312, 0.6952], ["O", 0.7595, 0.6376, 0.7629], ["O", 0.6467, 0.8152, 0.9611], ["O", 0.6669, 0.3085, 0.9603], ["O", 0.9887, 0.5203, 0.6434], ["O", 0.9013, 0.785, 0.6851], ["Si", 0.2028, 0.3766, 0.7703], ["Zr", 0.1593, 0.25, 0.7118], ["Si", 0.4196, 0.3402, 0.6634], ["O", 0.9425, 0.4051, 0.902], ["Si", 0.0472, 0.8882, 0.6656], ["O", 0.5052, 0.8805, 0.9194], ["Zr", 0.2926, 0.8413, 0.6704], ["Si", 0.6728, 0.1709, 0.9508], ["O", 0.302, 0.0178, 0.8389], ["Zr", 0.0075, 0.3344, 0.9345], ["Si", 0.5563, 0.8492, 0.7031]]}, "structure_after_r2scan": {"lattice_angstrom": [[9.567, 5.524, 0.0], [-9.567, 5.524, 0.0], [0.0, 0.0, 46.355]], "sites_fractional": [["Ga", 0.0024, 0.4995, 0.6047], ["Ga", 0.1563, 0.8283, 0.6035], ["Ga", 0.0003, 0.9988, 0.6054], ["Ga", 0.1702, 0.3401, 0.6076], ["Ga", 0.3334, 0.6707, 0.6053], ["Ga", 0.33, 0.1697, 0.6054], ["Ga", 0.5015, 0.5004, 0.605], ["Ga", 0.6675, 0.8339, 0.6038], ["Ga", 0.4945, 0.0045, 0.6058], ["Ga", 0.6729, 0.3322, 0.6041], ["Ga", 0.8281, 0.6601, 0.6031], ["Ga", 0.8322, 0.1591, 0.6076], ["N", 0.1662, 0.6669, 0.5907], ["N", 0.3246, 0.9993, 0.5916], ["N", 0.1633, 0.1701, 0.5917], ["N", 0.338, 0.505, 0.5916], ["N", 0.5013, 0.8394, 0.5921], ["N", 0.5044, 0.3335, 0.5921], ["N", 0.6644, 0.6639, 0.5904], ["N", 0.835, 0.9989, 0.5913], ["N", 0.668, 0.1634, 0.5921], ["N", 0.8347, 0.4982, 0.5899], ["N", 0.9922, 0.829, 0.5905], ["N", 0.9969, 0.3288, 0.5929], ["Ga", 0.1666, 0.6665, 0.549], ["Ga", 0.3322, 0.0002, 0.5494], ["Ga", 0.1658, 0.1676, 0.5498], ["Ga", 0.3338, 0.5005, 0.5496], ["Ga", 0.5001, 0.8344, 0.5497], ["Ga", 0.5008, 0.3335, 0.5495], ["Ga", 0.6661, 0.666, 0.5488], ["Ga", 0.8342, 0.0006, 0.5495], ["Ga", 0.6675, 0.1658, 0.5497], ["Ga", 0.8338, 0.4998, 0.5486], ["Ga", 0.9988, 0.8331, 0.5488], ["Ga", 0.9994, 0.3319, 0.5503], ["N", 0.0, 0.5, 0.5354], ["N", 0.1667, 0.8333, 0.5354], ["N", 0.0, 0.0, 0.5354], ["N", 0.1667, 0.3333, 0.5354], ["N", 0.3333, 0.6667, 0.5354], ["N", 0.3333, 0.1667, 0.5354], ["N", 0.5, 0.5, 0.5354], ["N", 0.6667, 0.8333, 0.5354], ["N", 0.5, 0.0, 0.5354], ["N", 0.6667, 0.3333, 0.5354], ["N", 0.8333, 0.6667, 0.5354], ["N", 0.8333, 0.1667, 0.5354], ["Ga", 0.0, 0.5, 0.4932], ["Ga", 0.1667, 0.8333, 0.4932], ["Ga", 0.0, 0.0, 0.4932], ["Ga", 0.1667, 0.3333, 0.4932], ["Ga", 0.3333, 0.6667, 0.4932], ["Ga", 0.3333, 0.1667, 0.4932], ["Ga", 0.5, 0.5, 0.4932], ["Ga", 0.6667, 0.8333, 0.4932], ["Ga", 0.5, 0.0, 0.4932], ["Ga", 0.6667, 0.3333, 0.4932], ["Ga", 0.8333, 0.6667, 0.4932], ["Ga", 0.8333, 0.1667, 0.4932], ["N", 0.1667, 0.6667, 0.4794], ["N", 0.3333, 1.0, 0.4794], ["N", 0.1667, 0.1667, 0.4794], ["N", 0.3333, 0.5, 0.4794], ["N", 0.5, 0.8333, 0.4794], ["N", 0.5, 0.3333, 0.4794], ["N", 0.6667, 0.6667, 0.4794], ["N", 0.8333, 1.0, 0.4794], ["N", 0.6667, 0.1667, 0.4794], ["N", 0.8333, 0.5, 0.4794], ["N", 0.0, 0.8333, 0.4794], ["N", 1.0, 0.3333, 0.4794], ["Ga", 0.1667, 0.6667, 0.4372], ["Ga", 0.3333, 1.0, 0.4372], ["Ga", 0.1667, 0.1667, 0.4372], ["Ga", 0.3333, 0.5, 0.4372], ["Ga", 0.5, 0.8333, 0.4372], ["Ga", 0.5, 0.3333, 0.4372], ["Ga", 0.6667, 0.6667, 0.4372], ["Ga", 0.8333, 1.0, 0.4372], ["Ga", 0.6667, 0.1667, 0.4372], ["Ga", 0.8333, 0.5, 0.4372], ["Ga", 0.0, 0.8333, 0.4372], ["Ga", 1.0, 0.3333, 0.4372], ["N", 0.0, 0.5, 0.4234], ["N", 0.1667, 0.8333, 0.4234], ["N", 0.0, 0.0, 0.4234], ["N", 0.1667, 0.3333, 0.4234], ["N", 0.3333, 0.6667, 0.4234], ["N", 0.3333, 0.1667, 0.4234], ["N", 0.5, 0.5, 0.4234], ["N", 0.6667, 0.8333, 0.4234], ["N", 0.5, 0.0, 0.4234], ["N", 0.6667, 0.3333, 0.4234], ["N", 0.8333, 0.6667, 0.4234], ["N", 0.8333, 0.1667, 0.4234], ["Ga", 0.0, 0.5, 0.3812], ["Ga", 0.1667, 0.8333, 0.3812], ["Ga", 0.0, 0.0, 0.3812], ["Ga", 0.1667, 0.3333, 0.3812], ["Ga", 0.3333, 0.6667, 0.3812], ["Ga", 0.3333, 0.1667, 0.3812], ["Ga", 0.5, 0.5, 0.3812], ["Ga", 0.6667, 0.8333, 0.3812], ["Ga", 0.5, 0.0, 0.3812], ["Ga", 0.6667, 0.3333, 0.3812], ["Ga", 0.8333, 0.6667, 0.3812], ["Ga", 0.8333, 0.1667, 0.3812], ["N", 0.1667, 0.6667, 0.3674], ["N", 0.3333, 1.0, 0.3674], ["N", 0.1667, 0.1667, 0.3674], ["N", 0.3333, 0.5, 0.3674], ["N", 0.5, 0.8333, 0.3674], ["N", 0.5, 0.3333, 0.3674], ["N", 0.6667, 0.6667, 0.3674], ["N", 0.8333, 1.0, 0.3674], ["N", 0.6667, 0.1667, 0.3674], ["N", 0.8333, 0.5, 0.3674], ["N", 0.0, 0.8333, 0.3674], ["N", 1.0, 0.3333, 0.3674], ["H", 0.3333, 1.0, 0.3454], ["H", 0.1667, 0.1667, 0.3454], ["H", 0.3333, 0.5, 0.3454], ["H", 0.5, 0.8333, 0.3454], ["H", 0.6667, 0.6667, 0.3454], ["H", 0.6667, 0.1667, 0.3454], ["H", 0.8333, 0.5, 0.3454], ["H", 0.0, 0.8333, 0.3454], ["H", 1.0, 0.3333, 0.3454], ["Ga", 0.002, 0.501, 0.9991], ["Ga", 0.1675, 0.8324, 0.9983], ["Ga", 0.9974, 0.9977, 0.9997], ["Ga", 0.1692, 0.3302, 0.9987], ["Ga", 0.3366, 0.6676, 0.0005], ["Ga", 0.3326, 0.1638, 0.0002], ["Ga", 0.502, 0.5001, 0.0026], ["Ga", 0.6644, 0.8328, 0.0016], ["Ga", 0.5052, 0.0049, 0.0024], ["Ga", 0.6671, 0.3352, 0.0], ["Ga", 0.8338, 0.6682, 0.9982], ["Ga", 0.8354, 0.1706, 0.0023], ["N", 0.1692, 0.6667, 0.013], ["N", 0.3332, 0.9969, 0.0135], ["N", 0.1642, 0.1633, 0.014], ["N", 0.3322, 0.4994, 0.0142], ["N", 0.5, 0.8341, 0.0147], ["N", 0.4995, 0.3303, 0.0142], ["N", 0.6709, 0.6693, 0.0142], ["N", 0.8323, 0.0006, 0.0135], ["N", 0.6713, 0.1726, 0.016], ["N", 0.8353, 0.503, 0.0127], ["N", 0.0008, 0.8332, 0.013], ["N", 0.005, 0.3364, 0.0136], ["Ga", 0.167, 0.6668, 0.0554], ["Ga", 0.3325, 0.9991, 0.0558], ["Ga", 0.1662, 0.1665, 0.0558], ["Ga", 0.3322, 0.4995, 0.056], ["Ga", 0.4996, 0.8331, 0.0565], ["Ga", 0.4999, 0.3321, 0.0561], ["Ga", 0.6682, 0.6671, 0.0562], ["Ga", 0.8336, 0.0002, 0.0561], ["Ga", 0.6674, 0.168, 0.057], ["Ga", 0.8336, 0.5006, 0.0553], ["Ga", 0.0001, 0.8331, 0.0553], ["Ga", 0.0016, 0.3346, 0.0558], ["N", 0.0, 0.5, 0.0698], ["N", 0.1667, 0.8333, 0.0698], ["N", 0.0, 0.0, 0.0698], ["N", 0.1667, 0.3333, 0.0698], ["N", 0.3333, 0.6667, 0.0698], ["N", 0.3333, 0.1667, 0.0698], ["N", 0.5, 0.5, 0.0698], ["N", 0.6667, 0.8333, 0.0698], ["N", 0.5, 0.0, 0.0698], ["N", 0.6667, 0.3333, 0.0698], ["N", 0.8333, 0.6667, 0.0698], ["N", 0.8333, 0.1667, 0.0698], ["Ga", 0.0, 0.5, 0.1121], ["Ga", 0.1667, 0.8333, 0.1121], ["Ga", 0.0, 0.0, 0.1121], ["Ga", 0.1667, 0.3333, 0.1121], ["Ga", 0.3333, 0.6667, 0.1121], ["Ga", 0.3333, 0.1667, 0.1121], ["Ga", 0.5, 0.5, 0.1121], ["Ga", 0.6667, 0.8333, 0.1121], ["Ga", 0.5, 0.0, 0.1121], ["Ga", 0.6667, 0.3333, 0.1121], ["Ga", 0.8333, 0.6667, 0.1121], ["Ga", 0.8333, 0.1667, 0.1121], ["N", 0.1667, 0.6667, 0.1259], ["N", 0.3333, 1.0, 0.1259], ["N", 0.1667, 0.1667, 0.1259], ["N", 0.3333, 0.5, 0.1259], ["N", 0.5, 0.8333, 0.1259], ["N", 0.5, 0.3333, 0.1259], ["N", 0.6667, 0.6667, 0.1259], ["N", 0.8333, 1.0, 0.1259], ["N", 0.6667, 0.1667, 0.1259], ["N", 0.8333, 0.5, 0.1259], ["N", 0.0, 0.8333, 0.1259], ["N", 1.0, 0.3333, 0.1259], ["Ga", 0.1667, 0.6667, 0.1681], ["Ga", 0.3333, 1.0, 0.1681], ["Ga", 0.1667, 0.1667, 0.1681], ["Ga", 0.3333, 0.5, 0.1681], ["Ga", 0.5, 0.8333, 0.1681], ["Ga", 0.5, 0.3333, 0.1681], ["Ga", 0.6667, 0.6667, 0.1681], ["Ga", 0.8333, 1.0, 0.1681], ["Ga", 0.6667, 0.1667, 0.1681], ["Ga", 0.8333, 0.5, 0.1681], ["Ga", 0.0, 0.8333, 0.1681], ["Ga", 1.0, 0.3333, 0.1681], ["N", 0.0, 0.5, 0.1819], ["N", 0.1667, 0.8333, 0.1819], ["N", 0.0, 0.0, 0.1819], ["N", 0.1667, 0.3333, 0.1819], ["N", 0.3333, 0.6667, 0.1819], ["N", 0.3333, 0.1667, 0.1819], ["N", 0.5, 0.5, 0.1819], ["N", 0.6667, 0.8333, 0.1819], ["N", 0.5, 0.0, 0.1819], ["N", 0.6667, 0.3333, 0.1819], ["N", 0.8333, 0.6667, 0.1819], ["N", 0.8333, 0.1667, 0.1819], ["Ga", 0.0, 0.5, 0.2241], ["Ga", 0.1667, 0.8333, 0.2241], ["Ga", 0.0, 0.0, 0.2241], ["Ga", 0.1667, 0.3333, 0.2241], ["Ga", 0.3333, 0.6667, 0.2241], ["Ga", 0.3333, 0.1667, 0.2241], ["Ga", 0.5, 0.5, 0.2241], ["Ga", 0.6667, 0.8333, 0.2241], ["Ga", 0.5, 0.0, 0.2241], ["Ga", 0.6667, 0.3333, 0.2241], ["Ga", 0.8333, 0.6667, 0.2241], ["Ga", 0.8333, 0.1667, 0.2241], ["N", 0.1667, 0.6667, 0.2379], ["N", 0.3333, 1.0, 0.2379], ["N", 0.1667, 0.1667, 0.2379], ["N", 0.3333, 0.5, 0.2379], ["N", 0.5, 0.8333, 0.2379], ["N", 0.5, 0.3333, 0.2379], ["N", 0.6667, 0.6667, 0.2379], ["N", 0.8333, 1.0, 0.2379], ["N", 0.6667, 0.1667, 0.2379], ["N", 0.8333, 0.5, 0.2379], ["N", 0.0, 0.8333, 0.2379], ["N", 1.0, 0.3333, 0.2379], ["H", 0.3333, 1.0, 0.2599], ["H", 0.1667, 0.1667, 0.2599], ["H", 0.3333, 0.5, 0.2599], ["H", 0.5, 0.8333, 0.2599], ["H", 0.6667, 0.6667, 0.2599], ["H", 0.6667, 0.1667, 0.2599], ["H", 0.8333, 0.5, 0.2599], ["H", 0.0, 0.8333, 0.2599], ["H", 1.0, 0.3333, 0.2599], ["O", 0.2305, 0.6877, 0.6945], ["Zr", 0.554, 0.4917, 0.7493], ["O", 0.4783, 0.2701, 0.8159], ["N", 0.6859, 0.1685, 0.9143], ["O", 0.3359, 0.4196, 0.7484], ["Zr", 0.7298, 0.3476, 0.89], ["O", 0.2205, 0.1026, 0.8956], ["Si", 0.6579, 0.0091, 0.9047], ["N", 0.9844, 0.5829, 0.7469], ["O", 0.1401, 0.7965, 0.9593], ["Zr", 0.2762, 0.5455, 0.6757], ["O", 0.8329, 0.2004, 0.962], ["O", 0.0024, 0.5003, 0.9586], ["N", 0.1189, 0.4083, 0.7058], ["Si", 0.4698, 0.156, 0.8391], ["Si", 0.6224, 0.2146, 0.7488], ["Zr", 0.1531, 0.1239, 0.9374], ["N", 0.1681, 0.3148, 0.9573], ["O", 0.6375, 0.8206, 0.826], ["Si", 0.4363, 0.9151, 0.7561], ["O", 0.2018, 0.5018, 0.9151], ["N", 0.2974, 0.9126, 0.7407], ["O", 0.3384, 0.38, 0.6884], ["Zr", 0.1528, 0.5623, 0.8794], ["O", 0.633, 0.9596, 0.8705], ["O", 0.725, 0.3404, 0.644], ["Si", 0.5101, 0.7738, 0.941], ["Zr", 0.6839, 0.6862, 0.6707], ["Zr", 0.8103, 0.8278, 0.9304], ["O", 0.5319, 0.5571, 0.8518], ["Zr", 0.8765, 0.6641, 0.7239], ["O", 0.4986, 0.4997, 0.9641], ["O", 0.5215, 0.2997, 0.679], ["O", 0.8814, 0.2587, 0.8078], ["Si", 0.197, 0.9655, 0.725], ["O", 0.0107, 0.9807, 0.6444], ["O", 0.5552, 0.0715, 0.7688], ["O", 0.2071, 0.1093, 0.7375], ["O", 0.5022, 0.9419, 0.6861], ["O", 0.3173, 0.2288, 0.6416], ["O", 0.5752, 0.3303, 0.7567], ["O", 0.5128, 0.5017, 0.6472], ["O", 0.7942, 0.2999, 0.7517], ["O", 0.5683, 0.1599, 0.7172], ["O", 0.7956, 0.6071, 0.6432], ["O", 0.2558, 0.3948, 0.8036], ["Zr", 0.0551, 0.031, 0.7731], ["Zr", 0.3598, 0.472, 0.9367], ["Si", 0.369, 0.2424, 0.8859], ["O", 0.5204, 0.668, 0.9168], ["O", 0.8913, 0.1261, 0.8502], ["O", 0.5428, 0.5524, 0.7914], ["Zr", 0.7374, 0.7261, 0.8012], ["O", 0.1223, 0.8197, 0.6437], ["Si", 0.9248, 0.2872, 0.8416], ["O", 0.0445, 0.9445, 0.8538], ["O", 0.2926, 0.2894, 0.8598], ["O", 0.9903, 0.1186, 0.692], ["O", 0.6822, 0.8022, 0.6418], ["O", 0.3292, 0.7111, 0.6437], ["O", 0.9751, 0.9882, 0.959], ["O", 0.526, 0.8582, 0.7372], ["Si", 0.1561, 0.9888, 0.8268], ["Zr", 0.9052, 0.7294, 0.8728], ["O", 0.9823, 0.8379, 0.9134], ["O", 0.3942, 0.3443, 0.9128], ["Zr", 0.9477, 0.4443, 0.7829], ["O", 0.7558, 0.7711, 0.8863], ["O", 0.8322, 0.6863, 0.8318], ["O", 0.3498, 0.8018, 0.7816], ["O", 0.0862, 0.2239, 0.76], ["Si", 0.8411, 0.0932, 0.6803], ["O", 0.8092, 0.3223, 0.854], ["Zr", 0.5504, 0.7236, 0.8698], ["O", 0.5649, 0.089, 0.8297], ["Zr", 0.9422, 0.4117, 0.7158], ["O", 0.6616, 0.589, 0.7128], ["N", 0.1865, 0.9525, 0.6892], ["O", 0.5544, 0.0319, 0.9646], ["Zr", 0.0846, 0.1522, 0.8673], ["N", 0.508, 0.237, 0.8726], ["O", 0.7978, 0.5486, 0.8972], ["Si", 0.8464, 0.4983, 0.6568], ["O", 0.7809, 0.9841, 0.9165], ["O", 0.1924, 0.4154, 0.6436], ["O", 0.2948, 0.1326, 0.9618], ["O", 0.1127, 0.8929, 0.7979], ["O", 0.0415, 0.8588, 0.7431], ["Zr", 0.6946, 0.0201, 0.8289], ["O", 0.0444, 0.6114, 0.8055], ["Zr", 0.1497, 0.7553, 0.7721], ["Zr", 0.6037, 0.1742, 0.6751], ["O", 0.124, 0.4673, 0.7675], ["O", 0.3719, 0.676, 0.96], ["O", 0.0485, 0.1998, 0.9054], ["O", 0.8391, 0.6787, 0.9574], ["O", 0.351, 0.6695, 0.8674], ["O", 0.5028, 0.696, 0.6911], ["O", 0.0743, 0.6891, 0.8883], ["O", 0.8061, 0.1045, 0.6467], ["Zr", 0.9988, 0.668, 0.934], ["O", 0.4681, 0.048, 0.6433], ["O", 0.8597, 0.9245, 0.7855], ["O", 0.0814, 0.382, 0.8532], ["O", 0.8074, 0.212, 0.694], ["N", 0.8563, 0.5072, 0.6931], ["O", 0.1419, 0.1182, 0.8133], ["Zr", 0.4212, 0.4114, 0.8232], ["O", 0.7302, 0.9368, 0.6955], ["O", 0.7633, 0.6453, 0.7628], ["O", 0.6501, 0.8205, 0.9611], ["O", 0.6686, 0.3127, 0.9605], ["O", 0.991, 0.5235, 0.6433], ["O", 0.9058, 0.7888, 0.6849], ["Si", 0.2068, 0.3829, 0.7708], ["Zr", 0.1632, 0.2576, 0.7122], ["Si", 0.4222, 0.345, 0.6635], ["O", 0.946, 0.4184, 0.9027], ["Si", 0.0515, 0.8924, 0.6655], ["O", 0.5103, 0.8873, 0.919], ["Zr", 0.2979, 0.8476, 0.6701], ["Si", 0.6751, 0.1756, 0.9509], ["O", 0.3066, 0.0258, 0.8389], ["Zr", 0.0072, 0.3392, 0.9343], ["Si", 0.5616, 0.8555, 0.7032]]}, "definitions": "The barrier for holes is the channel's valence edge less the insulator's, and that for electrons is the insulator's conduction edge less the channel's. By our own rule, the glass's valence edge passes over one filled level for every 20 anions, which in oxides usually puts it 0.2 to 0.7 eV under the highest, and with nitrogen can put it further. Its conduction edge passes over up to as many empty levels that are spread over fewer than ten atoms.", "run_times": ["r²SCAN and HSE06 on the channel's crystal (4 atoms): 11 s on 16 vCPUs (Intel Xeon).", "melt, quench and vibrations of the glass with PET-MAD, 6 runs (102 atoms): 2,587 to 2,703 s each on 4 vCPUs (AMD EPYC).", "r²SCAN relaxation of the glass in the DFT code, 6 runs (102 atoms): 166 to 780 s each on 16 vCPUs (AMD EPYC, Intel Xeon).", "levels of the glass in the DFT code, once with HSE06 and twice with dielectric-dependent PBE0, 6 runs (102 atoms): 200 to 334 s each on 16 vCPUs (AMD EPYC, Intel Xeon).", "melt and quench of the insulator on the channel with PET-MAD, 10 runs (293 atoms): 1,430 to 2,795 s each on 16 vCPUs (AMD EPYC, Intel Xeon).", "r²SCAN relaxation of the stack in the DFT code, 10 runs (383 atoms): 269 to 546 s each on 16 vCPUs (AMD EPYC, Intel Xeon)."]}